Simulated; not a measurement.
{"formula": "RbBe2AlF8", "space_group": "R-3m", "property": "electric field gradients and quadrupole couplings", "method": {"name": "r²SCAN", "program": "dft", "known_error": "In our tests on 74 crystals, 83 quadrupole couplings of various elements lay typically 10% from the measured ones, and within 25% four times in five, though small ones can be far off."}, "notes": ["The gradients are for atoms at rest. Vzz is the tensor's principal value of largest size. A coupling is the size of eQVzz/h, for the isotope's tabulated quadrupole moment Q (Stone, IAEA, INDC(NDS)-0833, 2021). A site's number counts its element's sites in the structure's order.", "The remaining notes are on the crystal's structure and ground state.", "The gap of a halide in r²SCAN is typically 25 to 35% too narrow, by our tests."], "values": {"sites": {"Rb": {"Vzz_1e21_V_per_m2": 7.55, "asymmetry": 0.0, "isotope": "87Rb", "quadrupole_coupling_size_MHz": 24.4, "highest_NQR_line_MHz": 12.2}, "Be": {"Vzz_1e21_V_per_m2": -0.46, "asymmetry": 0.0, "isotope": "9Be", "quadrupole_coupling_size_MHz": 0.584, "highest_NQR_line_MHz": 0.292}, "Al": {"Vzz_1e21_V_per_m2": 0.046, "asymmetry": 0.0, "Vzz_axis": "along c", "isotope": "27Al", "quadrupole_coupling_size_MHz": 0.165, "highest_NQR_line_MHz": 0.049}, "F1": {"Vzz_1e21_V_per_m2": 5.15, "asymmetry": 0.0}, "F2": {"Vzz_1e21_V_per_m2": 11.4, "asymmetry": 0.03}}}, "structure": {"cell": {"a": 5.03, "c": 23.378}, "sites": [["Rb", "3a", 0, 0, 0], ["Be", "6c", 0, 0, 0.2365], ["Al", "3b", 0, 0, 0.5], ["F", "6c", 0, 0, 0.2999], ["F", "18h", 0.1667, 0.8333, 0.2118]], "relaxed_in": "r²SCAN", "starting_structure": "a calculated one from the Alexandria database"}, "ground_state": {"method": "r²SCAN", "program": "dft", "energy_above_hull_meV_per_atom": 23, "magnetic_order": "none"}, "notes_on_the_results": {"notes": ["By Löwdin's projections, Al's p orbital along the axis of Vzz holds 0.35 electrons, and the two across it 0.34 each on average. These counts move charge from anions to cations, so they compare only between sites with like neighbours, and to about 0.03 electron. In our tests an imbalance of under 0.2 electron followed the gradient poorly."]}, "run_times": {"this_property": ["r²SCAN single point with electric field gradients (12 atoms, 256 k-points): 12 s on 4 vCPUs (Intel Xeon).", "r²SCAN single point (12 atoms, 256 k-points): 16 s on 4 vCPUs (Intel Xeon).", "Together these used 1.9 vCPU-minutes."]}}